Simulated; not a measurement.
{"formula": "ScAgAu2Al2", "space_group": "P-3m1", "property": "relaxed structure and formation energy", "method": {"name": "r²SCAN", "program": "our DFT code", "known_error": "On alloys and other crystals with few anions or none in our tests, it missed measured formation enthalpies by 0.05 eV per atom and volumes by 1.5% on average. Its competing phases and elements may have used any of our builds. Put on one zero, their energies agreed within 0.13 meV per atom in nine of ten, but about one magnetic run in fifty ended in another state."}, "notes": ["A learned potential took the relaxation's first steps, and DFT finished it. No distortion of lower symmetry was looked for, except any that an order of spins or orbitals brings, so the crystal may be unstable against one.", "The values with spin–orbit coupling rest on a further run, with no atom moved. All the others leave it out. In our tests on six compounds, our DFT code and VASP differed by 0.01 eV per atom on average in the coupling's effect on the formation energy.", "The hull is built from a list of measured and predicted phases of these elements, in the same method. Most of those were relaxed by a learned potential and then loosely by DFT, which in a few left the potential's cell as it was.", "In our tests the cohesive energies of 22 transition metals missed by 0.4 eV per atom on average, and a compound carries its elements' errors in proportion.", "The states at the Fermi level are averaged over about 0.1 eV.", "The formation energy is relative to hcp Sc (ferromagnetic in r²SCAN, unlike the real metal; the moments lower that metal by about 40 meV per Sc atom), fcc Ag, fcc Au and fcc Al.", "Our list of phases has no other structure of this formula, so none was compared."], "values": {"formation_energy_eV_per_atom": -0.542, "energy_above_hull_meV_per_atom": 39, "cohesive_energy_eV_per_atom": 4.03, "band_gap_eV": 0.0, "states_at_fermi_level_per_eV_per_atom": 0.43, "unenhanced_sommerfeld_coefficient_mJ_per_K2_per_mol_of_atoms": 1.02, "density_g_per_cm3": 9.58, "volume_Å3_per_atom": 17.36, "magnetic_order": "none", "formation_energy_with_spin_orbit_eV_per_atom": -0.567, "band_gap_with_spin_orbit_eV": 0.0, "states_at_fermi_level_with_spin_orbit_per_eV_per_atom": 0.41, "dimensions_of_bonding": 3, "is_polar": false, "nearest_neighbours_Å": {"Au–Al": 2.59, "Ag–Al": 2.86, "Sc–Au": 2.96}, "neighbours": {"Sc": "6 Au at 2.96 Å, 2 Ag at 3.04 Å and 6 Al at 3.13 Å", "Ag": "6 Al at 2.86 Å, 6 Au at 3.01 Å and 2 Sc at 3.04 Å", "Au": "5 Al (3 at 2.59, 1 at 2.82 and 1 at 3.26 Å), 3 Sc at 2.96 Å and 3 Ag at 3.01 Å", "Al": "5 Au (3 at 2.59, 1 at 2.82 and 1 at 3.26 Å), 3 Ag at 2.86 Å and 3 Sc at 3.13 Å"}, "shortest_distances_of_other_pairs_Å": {"Al–Al": 3.59, "Au–Au": 3.91}, "lowest_mixture_of_other_formulas": [{"formula": "AuAl2", "space_group": "Fm-3m", "share_of_atoms": 0.333, "formation_energy_eV_per_atom": -0.483, "structure_is_from": "the Materials Project"}, {"formula": "ScAuAl", "space_group": "P-62c", "share_of_atoms": 0.333, "formation_energy_eV_per_atom": -0.824, "structure_is_from": "the Materials Project"}, {"formula": "ScAu2", "space_group": "I4/mmm", "share_of_atoms": 0.167, "formation_energy_eV_per_atom": -0.874, "structure_is_from": "the Materials Project"}, {"formula": "Ag", "share_of_atoms": 0.167}], "energy_above_that_mixture_meV_per_atom": 39}, "structure": {"cell": {"a": 4.446, "c": 6.085}, "sites": [["Sc", "1a", 0, 0, 0], ["Ag", "1b", 0, 0, 0.5], ["Au", "2d", "1/3", "2/3", 0.2422], ["Al", "2d", "1/3", "2/3", 0.7061]], "relaxed_in": "r²SCAN", "before_relaxation": {"source": "a calculated one from the Alexandria database", "space_group": "P-3m1", "cell": {"a": 4.484, "c": 6.127}, "sites": [["Sc", "1a", 0, 0, 0], ["Ag", "1b", 0, 0, 0.5], ["Au", "2d", "1/3", "2/3", 0.239], ["Al", "2d", "1/3", "2/3", 0.7092]]}}, "notes_on_the_results": {"notes": ["No lower state came from starting with parallel or opposed spins."]}, "run_times": {"relaxation_and_ground_state": ["The learned potential PET-MAD, first guess at the structure, which DFT may not use (6 atoms): 15 s on 4 vCPUs (AMD EPYC).", "Our DFT code, r²SCAN single point, 7 runs: from 7 s (6 atoms, 100 k-points, spin-polarised) to 14 s (12 atoms, 192 k-points, spin-polarised, light settings) on 4 vCPUs (AMD EPYC), summing to 71 s.", "Our DFT code, r²SCAN single point, 2 runs (12 atoms, 192 k-points, spin-polarised, light settings): 11 s each on 16 vCPUs (AMD EPYC).", "Our DFT code, r²SCAN relaxation (6 atoms, 450 k-points, 5 steps): 15 s on 4 vCPUs (AMD EPYC).", "Our DFT code, r²SCAN relaxation (6 atoms, 972 k-points, 4 steps): 8 s on 16 vCPUs (AMD EPYC).", "Our DFT code, r²SCAN single point with band energies (6 atoms, 525 k-points, bands at 231 k-points): 11 s on 4 vCPUs (AMD EPYC).", "Our DFT code, r²SCAN single point with density of states (6 atoms, 240 k-points, 1,920-point k-mesh for the density of states): 11 s on 4 vCPUs (AMD EPYC).", "Our DFT code, r²SCAN+SOC single point with density of states (6 atoms, 240 k-points, 1,920-point k-mesh for the density of states): 11 s on 16 vCPUs (AMD EPYC).", "Together these used 19 vCPU-minutes."]}}